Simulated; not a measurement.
{"material": "an amorphous solid of 5.0% Ga, 25.0% Ge, 70.0% Se by atoms", "nominal_atomic_percent": {"Ga": 5.0, "Ge": 25.0, "Se": 70.0}, "how_its_cells_were_made": "A learned potential (a NEP) cooled 6 melts of about 100 atoms (starting temperature 1200 K) at 0.7 K/ps, under 0.3 GPa, and another, PET-MAD, annealed them. VASP, in r²SCAN+rVV10 without spin, then relaxed each glass's atoms and volume at 0 K. The melts were cooled under a load, which was chosen to bring six trial glasses near their measured densities. So fast a quench leaves more disorder than a real glass has, and the composition may really crystallise or unmix.", "cell": "Number 4 of 6. One cell's values scatter about the glass's.", "atoms_in_the_cell": {"Ga": 6, "Ge": 25, "Se": 71}, "structure": {"method": "A learned potential's quench, last relaxed in r²SCAN+rVV10 by our DFT code.", "cubic_cell_side_angstrom": 14.541, "positions_angstrom": {"Ga": [[7.42, 4.73, 2.84], [5.6, 11.14, 13.36], [10.24, 10.57, 8.57], [10.39, 9.55, 12.26], [0.65, 11.26, 4.76], [12.47, 1.44, 4.66]], "Ge": [[13.0, 11.69, 11.01], [12.84, 8.43, 9.85], [4.29, 0.54, 1.4], [13.53, 3.01, 13.89], [9.22, 1.48, 3.01], [8.61, 7.92, 13.91], [1.12, 8.3, 2.74], [3.36, 9.8, 10.8], [4.72, 0.45, 9.26], [2.65, 3.43, 8.5], [8.86, 11.76, 4.4], [4.39, 14.36, 12.35], [6.78, 10.08, 6.76], [7.5, 4.59, 13.68], [7.46, 13.38, 1.08], [1.7, 2.84, 1.61], [6.04, 7.04, 4.72], [0.38, 3.26, 6.44], [3.41, 11.94, 7.63], [13.66, 0.25, 12.63], [12.14, 10.99, 5.52], [11.49, 3.44, 7.62], [0.53, 6.0, 14.12], [1.57, 6.58, 10.31], [7.94, 3.6, 10.35]], "Se": [[13.49, 13.91, 10.43], [11.31, 1.31, 6.67], [0.88, 1.88, 8.31], [9.16, 5.51, 9.51], [2.95, 8.07, 9.14], [14.16, 7.62, 1.01], [1.77, 9.52, 12.61], [1.93, 10.48, 2.91], [6.05, 4.25, 0.98], [7.52, 12.61, 13.38], [3.35, 3.58, 3.18], [9.18, 12.11, 2.1], [2.19, 7.2, 12.64], [1.56, 12.72, 6.37], [7.31, 7.75, 6.57], [14.17, 10.34, 9.44], [8.49, 8.27, 11.6], [1.92, 0.49, 1.28], [11.41, 0.65, 2.74], [13.27, 11.22, 13.33], [10.22, 9.8, 4.81], [5.57, 9.57, 11.51], [11.81, 2.99, 9.95], [6.08, 4.72, 4.86], [2.42, 4.41, 10.67], [2.36, 4.55, 14.51], [6.31, 7.83, 0.7], [9.37, 13.62, 5.79], [12.46, 8.36, 12.16], [8.11, 1.12, 0.94], [4.88, 2.59, 8.14], [9.52, 4.77, 7.33], [2.23, 4.78, 6.6], [11.77, 1.51, 13.37], [8.5, 2.79, 12.52], [3.53, 12.4, 13.36], [13.06, 4.74, 6.44], [4.94, 13.71, 7.27], [13.15, 5.2, 13.02], [6.62, 11.07, 4.64], [4.61, 1.62, 3.49], [6.28, 14.28, 10.9], [5.64, 4.19, 10.51], [10.57, 11.56, 10.87], [13.89, 3.14, 1.71], [5.5, 10.01, 1.04], [9.4, 5.8, 14.48], [7.82, 0.48, 4.68], [0.7, 1.99, 12.62], [5.31, 13.04, 2.09], [14.5, 13.12, 14.05], [4.43, 9.84, 7.16], [14.02, 9.37, 6.05], [13.97, 6.39, 9.36], [9.6, 3.82, 3.14], [8.39, 1.75, 8.92], [3.01, 6.86, 2.71], [13.86, 7.82, 4.28], [10.41, 1.08, 9.96], [2.84, 0.67, 10.7], [7.59, 7.38, 2.77], [13.2, 12.34, 3.96], [10.07, 9.55, 0.11], [6.16, 5.85, 12.17], [11.62, 12.2, 7.44], [10.95, 8.3, 8.44], [5.01, 1.52, 13.9], [2.75, 11.92, 9.93], [0.26, 1.81, 4.58], [7.88, 11.04, 8.58], [3.97, 8.14, 4.53]]}}, "density": {"method": "The volume that VASP's r²SCAN+rVV10 gave after the learned potential's quench.", "known_error": "It was about 4% under the measured density in 32 chalcogenide glasses and films.", "g_per_cm3": 4.23}, "thermal_conductivity": {"method": "Calculated by the harmonic theory of Allen and Feldman, in r²SCAN+rVV10 without spin, by our plane-wave PAW DFT code. That relaxed the cell's atoms again at its volume, to 0.003 eV/Å, and found its force constants by perturbation theory, at 420 eV and Γ. They were interpolated to 4×4×4 wavevectors, with the long-ranged forces of the Born charges. A mode's diffusivity sums its couplings to the others by the heat flux, and we gave that sum's delta function a Gaussian's standard deviation of 0.4 meV, which is four spacings of the lower half of the modes. The modes have Bose–Einstein statistics, and the structure is frozen at every temperature. Anharmonicity, the long free paths of sound waves, any electrons' heat and a film's interfaces are left out.", "known_error": "It usually reads low, and it failed its check on changes. For about 35 chalcogenide glasses and films at room temperature, it gave a median of about 0.75 of the measured value, and 0.6 to 1.15 for eight in ten. Most bulk selenides read about 0.7, as did Ge₂Sb₂Te₅, the best-measured film, while one laboratory's films and two Te-rich glasses mostly read high. It followed the changes among bulk Ge–Ga–Se glasses, but among like tellurides it did worse than assuming none. Other temperatures are unchecked, and many such glasses soften or crystallise below 600 K.", "at_300_k_w_per_m_k": 0.169, "along_x_y_and_z_at_300_k_w_per_m_k": [0.167, 0.181, 0.157], "by_temperature_w_per_m_k": {"100 K": 0.147, "150 K": 0.159, "200 K": 0.164, "250 K": 0.167, "300 K": 0.169, "400 K": 0.17, "500 K": 0.171, "600 K": 0.171}}, "dielectric_response": {"method": "Perturbation theory in r²SCAN+rVV10 by our DFT code, on one shifted k-point, with the ions' part from the harmonic modes at Γ. One soft mode can dominate that part in a cell.", "known_error": "These weren't checked against measurements, and defect levels in a quenched cell's gap can inflate them. In 99 chalcogenide cells the electronic constant was a median 6% above that of a method in VASP, and the static one 9%.", "electronic_dielectric_constant": 6.46, "static_dielectric_constant": 9.07, "mean_born_charges_e": {"Ga": 2.36, "Ge": 2.43, "Se": -1.06}}, "run_times": ["r²SCAN+rVV10 relaxation, perturbation theory with a field and Allen–Feldman sums in our DFT code (102 atoms): 3,410 s on 16 vCPUs (AMD EPYC)."]}